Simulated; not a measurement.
{"formula": "Ge2TeSe", "space_group": "R3m", "property": "point defect", "of": {"defect": "Se on Te's site"}, "method": {"name": "HSE06 supercell at one k-point, with the atoms held where r²SCAN+rVV10 left them after a search in PBEsol, and corrected for its size", "program": "VASP 6.6.1, with our DFT code for the band gap and the permittivities, our DFT code for the step to the valence-band top, and pydefect 0.10.1 for the correction", "known_error": "This sort of defect wasn't checked systematically, but donors' levels deeper than 0.1 eV were 0.3 eV from measured ones on average, and anion vacancies' 0.5 eV. Any check of this hybrid's levels against measurement, here or in the notes, used r²SCAN's step from the supercell's highest filled level to the valence-band top. None was repeated with the hybrid's own step, which is used here. That step is calculated in our DFT code, and is taken to be the same in VASP. At its one k-point the perfect supercell has relaxed to a structure that differs by 0.08 Å (root mean square) from the crystal's own cell. The band edges are that cell's, and the supercell's may differ, so the levels' places in the gap are less sure."}, "notes": ["Charges from +2 to −2 were calculated, in a supercell of 48 atoms whose images lie 11.4 Å apart. There, at one mean-value k-point, away from Γ, VASP relaxed 16 defect structures with PBEsol, and then, with r²SCAN+rVV10, the best at each charge that the defect held. A relaxation stops, often at its first step in the second functional, once it is predicted to gain under 4 meV more in the first or 8 meV in the second, and that gain is counted. One that runs out of steps may have up to 50 meV left. The size correction (after Kumagai and Oba) uses a static permittivity of 16 to 26 by axis.", "An electron that might trap itself beside it wasn't sought. Only the nearest neighbours are listed, so longer bonds may be left out.", "The remaining notes are on the crystal's structure and ground state.", "With spin–orbit coupling a gap in r²SCAN+rVV10 is usually too narrow, so it needn't be nearer the real one than the gap without."], "caution": "Some of these results are doubtful; see the notes after them.", "values": {"host_band_gap_eV": 0.45, "stable_charges": [0, -2], "transition_levels": [{"charges": "0/-2", "above_valence_band_eV": 0.29, "below_conduction_band_eV": 0.17}]}, "structure": {"cell": {"a": 3.941, "c": 23.933}, "sites": [["Ge", "3a", 0, 0, 0], ["Ge", "3a", 0, 0, 0.17], ["Te", "3a", 0, 0, 0.5681], ["Se", "3a", 0, 0, 0.3864]], "relaxed_in": "r²SCAN+rVV10", "starting_structure": "a calculated one from the Alexandria database"}, "ground_state": {"method": "r²SCAN+rVV10", "program": "our DFT code", "energy_above_hull_meV_per_atom": 85, "magnetic_order": "none"}, "notes_on_the_results": {"notes": ["VASP then ran HSE06 on two of the defect's structures and on the perfect cell, with the atoms held. Those are the states that were stable in r²SCAN or might become so, and the hybrid hasn't tested any other charge. The valence-band top is the perfect cell's highest level, moved by HSE06's own step from its k-point to the true top, and the gap of 0.5 eV is HSE06's by our DFT code. These values leave out spin–orbit coupling, which narrows the ground state's gap by 0.14 eV. The step from the perfect cell's highest filled level to the valence-band top is 0.51 eV, by two HSE06 runs in our DFT code on r²SCAN+rVV10's structures: the perfect supercell at its one k-point, and the crystal's own cell on a k-mesh. Having only one k-point shifts that level, usually downwards through the exact exchange, and counting the step from it cancels that error.", "As the Fermi level rises through the gap, the defect's charge goes from 0 to −2. (0/−2) lies 0.29 eV above the valence-band top and 0.17 eV below the conduction-band bottom. It takes more than one electron at once (negative U), and there the charge −1 lies at most 0.17 eV higher (as 0 with a free electron). No positive state was found to be stable in the gap.", "Counting from the valence-band top, the study from r²SCAN+rVV10's energies, in the same gap, has (0/−2) at 0.27 eV.", "At a charge of 0, it has 6 Ge at 2.58 to 3.39 Å, where Te had 6 Ge at 2.75 to 3.28 Å. At a charge of −2, it has 5 Ge at 2.51 to 3.30 Å, where Te had 6 Ge at 2.75 to 3.28 Å (of which 1 Ge is now 3.49 Å away), and one Ge atom has moved 0.9 Å off its site.", "That near the conduction-band bottom, and at so high a charge, (0/−2) may not lie in the gap at all, given the error of the correction for the cell's size.", "The remaining notes are on the crystal's structure and ground state.", "Another structure of this formula, one from the Materials Project in space group R-3m, whose strongest bonds, judged by their lengths, form a three-dimensional network, lies 11 meV per atom below the crystal.", "In r²SCAN+rVV10, a gap as narrow as this crystal's is often half the real one, or less."]}, "run_times": {"this_property": ["Our DFT code, r²SCAN single point, 2 runs (4 atoms): 5 s (100 k-points) and 7 s (432 k-points) on 4 vCPUs (AMD EPYC).", "Our DFT code, r²SCAN single point with band energies, 6 runs (4 atoms, 256 k-points): from 6 s (bands at 23 k-points) to 10 s (bands at 152 k-points) on 4 vCPUs (AMD EPYC), summing to 45 s.", "Our DFT code, HSE06 single point with band energies (4 atoms, 196 k-points, bands at 6 k-points): 80 s on 16 vCPUs (AMD EPYC).", "Our DFT code, r²SCAN DFPT Γ-point phonons, permittivity and Born charges with their ground state (4 atoms, 256 k-points, 864-point k-mesh for the density and further k-points of its own for the field's response): 37 s on 16 vCPUs (AMD EPYC).", "pydefect, finite-size charge corrections, 15 runs: 2 to 3 s each on 4 vCPUs (AMD EPYC), summing to 36 s.", "Our DFT code, HSE06 single point of the perfect supercell for the step to the valence-band top (48 atoms, 1 k-point): 19 s on 16 vCPUs (Intel Xeon).", "Our DFT code, HSE06 single point with band edges for the step to the valence-band top (4 atoms, 256 k-points): 14 s on 16 vCPUs (Intel Xeon).", "Its runs, timed or not, include those on the perfect crystal, and the semilocal search for the defect's structures."]}}